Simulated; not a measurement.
{"material": "amorphous SiO₂/largely crystalline HfO₂ with an oxide layer of 75% Ti and 25% C", "family": "dipole layers between amorphous silica and largely crystalline hafnia", "design": {"dopant": "Ti", "codopant": "C", "share": 25}, "added_cations_1e14_per_cm2": {"C": 1.81, "Ti": 5.44}, "method": "Learned potentials made this structure. NEP89 quenched the two films, and PET-MAD relaxed them, and then, with every mass set to 25 u, melted the middle of the stack at 5000 K, held it at 3200 K for 4.5 ps, cooled it to 1400 K in 9 ps and then to 100 K, and relaxed it. r²SCAN at 500 eV (PAW, Γ point, dipole correction) then relaxed it for up to 12 steps, towards 0.12 eV/Å. Atoms tagged 0 stayed where the potentials put them, and those tagged 2 moved as one body. The undoped stacks' and crystalline oxides' values were calculated beforehand in the DFT code, with the same PAW files. A threshold shift is the vacuum step of a blank, which is the same stack with a layer of HfO₂, less this stack's. In trials with C alone, no chain of bonds joined the silica to the hafnia in 12 of 16 cells. The shift of such a cell is that of two separate faces with the oxide between them, and not of a bonded gate stack. About half of the carbon was free CO₂.", "check_against_measurements": "This method missed its check: for six elements, differences between mean shifts were 0.32 V off, where 0.25 was allowed and predicting no change gives 0.44. That supports a large change's direction, and not its size. The other quantities are unchecked. No measured shift was compared for C. Measured with Ti alone, in other stacks: about +0.25 V for 1 nm of its oxide (Maeng et al., Applied Physics Letters 96, 082905, 2010).", "limits": "There is no silicon channel, gate metal or fixed charge, and the layer was put at the interface by hand. The potentials have no explicit long-range electrostatics. PET-MAD's energies favour large dipoles more than r²SCAN's do, so it probably exaggerates differences between layers. The slab's free faces can set its gap. The melt's height is fixed by an assumed volume for each oxide, which the added thickness mostly repeats.", "note": "This is one small glass. Its step scatters from glass to glass by 0.6 to 1.2 V, depending on the layer, so only the mean of many is a prediction. A state's shares are as the DFT code divides it among the atoms, and another division would give other shares.", "zero_of_the_shifts": "The blank only adds HfO₂ to HfO₂, which should shift nothing, yet its vacuum step lies 0.26 ± 0.05 V from that of the stack with no layer, for an unknown cause. So the zero of these shifts is unsure by about that much, and those from the blank were mostly more negative than the measured ones. This layer's mean shift is negative from the blank and positive from the stack with no layer, so the calculation doesn't show which way it moves a threshold.", "threshold_shift_of_all_cells_V": {"mean": -0.143, "standard_error": 0.059, "cells": 124, "mean_from_the_stack_with_no_layer": 0.131}, "r2SCAN": {"vacuum_step_hafnia_less_silica_eV": -1.044, "slab_gap_eV": 3.112, "highest_filled_state_shares": {"O": 0.95, "Si": 0.0, "Hf": 0.04, "Ti": 0.0, "C": 0.0}, "lowest_empty_state_shares": {"O": 0.21, "Si": 0.02, "Hf": 0.0, "Ti": 0.77, "C": 0.0}, "threshold_shift_V": -0.582, "largest_force_left_eV_per_angstrom": 0.048, "dopants": {"C": {"effective_coordination_number": 2.32, "oxygen_bond_angstrom": 1.217, "share_of_its_oxygens_on_Si": 0.0, "share_of_its_oxygens_on_Hf": 0.4}, "Ti": {"effective_coordination_number": 4.72, "oxygen_bond_angstrom": 1.906, "share_of_its_oxygens_on_Si": 0.4, "share_of_its_oxygens_on_Hf": 0.6}}, "Si_O_Si_bridges": 41, "oxygens_on_one_Si": 14, "O_O_bonds": 0}, "structure_from_the_learned_potentials": {"cell_angstrom": [10.5, 10.5, 29.0], "elements": "O Si O O O O O O O O O O O Si Si Si O O Si Si O O O O Si Si O Si Si O Si O Si O O O O Si O Si Si O O O Si O O O O O Si O O O O O O O Si O Si O Si O O Si Si Si Si O O O O Hf O O O Hf O O O Hf O O Hf O O Hf Hf O O Hf O O O O Hf O O O O Hf Hf O Hf O Hf Hf O Hf O O O Hf O O Hf O O Hf O O O Hf Hf O Hf O O O O Hf Hf O O Hf O O O O O Hf O O O Ti O Ti O O O O O O O Ti Ti O O C Ti O O O O C Ti O", "tags": "100110001110111100110010000011100110110001111101011010011110000111001100121121222111221122211111122121222221211212221121221121112212211221112221111111111111111111111111", "positions_angstrom": [[8.423, 1.924, 12.05], [8.002, 7.991, 5.989], [7.133, 3.147, 7.36], [7.91, 6.546, 9.457], [3.129, 7.939, 9.786], [8.863, 3.274, 5.452], [6.727, 7.056, 5.602], [1.797, 2.548, 8.438], [5.636, 9.601, 18.233], [4.733, 5.592, 12.817], [2.711, 1.108, 11.668], [3.029, 1.208, 6.524], [0.366, 5.501, 12.901], [3.918, 1.668, 12.63], [1.143, 0.723, 11.646], [4.167, 6.717, 13.859], [7.755, 9.486, 5.327], [6.931, 1.698, 5.103], [4.522, 4.719, 11.468], [5.281, 9.343, 12.378], [6.109, 5.636, 7.735], [7.339, 0.576, 7.463], [9.937, 3.152, 10.174], [2.779, 5.827, 8.34], [5.842, 5.8, 6.148], [6.678, 1.872, 8.23], [9.803, 2.257, 7.907], [6.895, 0.259, 5.904], [4.462, 8.761, 9.396], [2.548, 6.539, 14.106], [9.39, 2.093, 13.357], [10.271, 7.116, 8.12], [10.006, 3.238, 6.589], [1.047, 6.8, 10.461], [3.135, 5.286, 10.811], [5.298, 10.439, 5.906], [5.682, 5.19, 10.354], [8.413, 2.928, 10.759], [10.113, 4.796, 7.035], [2.876, 5.554, 6.74], [8.895, 7.682, 8.778], [7.31, 2.262, 9.714], [8.198, 4.405, 11.464], [4.962, 9.455, 10.774], [8.032, 7.912, 13.328], [0.147, 5.751, 15.415], [8.03, 8.326, 7.573], [2.77, 9.444, 15.776], [1.516, 6.285, 6.156], [8.72, 8.78, 14.497], [1.312, 5.465, 14.248], [4.183, 9.732, 8.072], [4.461, 3.106, 11.894], [0.881, 2.665, 5.94], [4.234, 6.1, 6.017], [9.453, 8.732, 9.87], [4.38, 8.22, 13.185], [7.777, 6.331, 13.741], [2.512, 6.432, 9.832], [3.01, 3.944, 6.547], [10.464, 6.344, 6.696], [6.355, 4.455, 5.332], [4.367, 0.51, 7.11], [9.239, 3.665, 13.92], [0.618, 0.939, 10.106], [6.315, 6.214, 9.226], [2.219, 2.569, 6.859], [7.271, 3.165, 5.747], [0.341, 2.228, 9.165], [5.589, 7.652, 9.111], [9.401, 7.14, 5.69], [5.075, 1.674, 8.012], [9.314, 7.458, 18.412], [9.196, 10.099, 23.469], [0.416, 4.636, 20.08], [7.422, 2.02, 20.248], [5.695, 8.635, 22.076], [9.305, 5.908, 19.751], [2.195, 0.858, 21.889], [2.196, 3.384, 22.078], [7.446, 0.892, 23.845], [2.182, 2.395, 15.633], [7.645, 4.409, 16.522], [2.21, 4.11, 18.448], [7.444, 7.517, 22.366], [3.944, 6.143, 23.837], [3.974, 9.999, 20.11], [2.129, 0.642, 19.702], [2.196, 10.1, 23.471], [3.947, 8.951, 23.897], [9.194, 0.853, 21.886], [7.381, 3.287, 18.373], [3.693, 2.832, 16.797], [9.721, 4.752, 18.006], [7.512, 9.983, 19.864], [0.27, 3.104, 16.414], [9.427, 10.102, 15.718], [3.946, 0.893, 23.841], [2.196, 8.634, 22.078], [9.216, 7.508, 12.23], [5.696, 6.11, 21.884], [2.201, 5.663, 19.814], [3.945, 2.268, 22.37], [9.195, 3.378, 22.081], [5.696, 4.852, 23.466], [7.442, 3.703, 23.896], [3.944, 7.519, 22.368], [9.112, 0.726, 19.726], [7.444, 8.951, 23.893], [3.949, 8.515, 18.705], [3.822, 2.019, 19.973], [0.447, 3.7, 23.896], [7.371, 7.26, 20.136], [5.696, 10.102, 23.469], [9.197, 8.63, 22.078], [0.443, 6.141, 23.846], [5.718, 0.589, 19.733], [5.016, 6.427, 15.243], [9.199, 6.102, 21.885], [0.648, 8.353, 18.527], [2.19, 6.107, 21.887], [3.946, 3.702, 23.896], [0.525, 7.19, 20.255], [7.396, 8.45, 18.37], [0.445, 7.513, 22.371], [2.271, 7.082, 18.348], [5.69, 5.834, 19.786], [4.028, 4.688, 20.001], [0.446, 8.95, 23.897], [7.445, 6.144, 23.837], [1.027, 0.377, 15.537], [2.195, 4.851, 23.469], [7.444, 2.266, 22.371], [5.785, 2.049, 18.3], [1.614, 1.701, 18.055], [0.446, 2.265, 22.37], [5.695, 3.385, 22.075], [7.535, 4.747, 19.738], [4.034, 7.244, 20.272], [0.238, 9.958, 19.713], [5.698, 0.859, 21.889], [9.196, 4.85, 23.47], [0.443, 0.89, 23.841], [6.165, 2.395, 14.765], [9.0, 1.183, 14.617], [4.089, 3.305, 18.482], [3.322, 1.823, 14.112], [0.531, 3.171, 18.586], [1.964, 4.04, 14.574], [2.298, 9.616, 18.359], [7.394, 7.251, 16.607], [5.577, 4.562, 18.036], [6.814, 8.778, 12.662], [0.369, 1.634, 12.779], [8.687, 9.935, 17.533], [6.247, 5.965, 16.542], [9.031, 5.245, 12.857], [5.524, 7.054, 18.151], [0.872, 9.626, 11.905], [1.609, 9.724, 15.888], [0.071, 8.162, 11.172], [0.438, 2.003, 20.224], [9.121, 2.187, 18.312], [0.63, 8.906, 16.37], [6.435, 0.224, 15.53], [6.285, 1.307, 15.132], [9.609, 4.458, 16.191], [5.033, 0.426, 12.776]]}, "structure_after_r2SCAN": {"cell_angstrom": [10.5, 10.5, 29.0], "elements": "O Si O O O O O O O O O O O Si Si Si O O Si Si O O O O Si Si O Si Si O Si O Si O O O O Si O Si Si O O O Si O O O O O Si O O O O O O O Si O Si O Si O O Si Si Si Si O O O O Hf O O O Hf O O O Hf O O Hf O O Hf Hf O O Hf O O O O Hf O O O O Hf Hf O Hf O Hf Hf O Hf O O O Hf O O Hf O O Hf O O O Hf Hf O Hf O O O O Hf Hf O O Hf O O O O O Hf O O O Ti O Ti O O O O O O O Ti Ti O O C Ti O O O O C Ti O", "tags": "100110001110111100110010000011100110110001111101011010011110000111001100121121222111221122211111122121222221211212221121221121112212211221112221111111111111111111111111", "positions_angstrom": [[8.464, 2.067, 11.986], [8.002, 7.991, 5.989], [7.133, 3.147, 7.36], [7.936, 6.55, 9.463], [3.255, 7.942, 9.814], [8.863, 3.274, 5.452], [6.727, 7.056, 5.602], [1.797, 2.548, 8.438], [5.749, 9.94, 17.792], [4.78, 5.728, 12.693], [2.744, 1.191, 11.562], [3.029, 1.208, 6.524], [0.406, 5.593, 12.518], [3.969, 1.78, 12.49], [1.17, 0.842, 11.615], [4.169, 6.926, 13.614], [7.755, 9.486, 5.327], [6.931, 1.698, 5.103], [4.523, 4.802, 11.397], [5.361, 9.517, 12.211], [6.109, 5.636, 7.735], [7.339, 0.576, 7.463], [9.953, 3.262, 10.114], [2.779, 5.827, 8.34], [5.842, 5.8, 6.148], [6.678, 1.872, 8.23], [9.803, 2.257, 7.907], [6.895, 0.259, 5.904], [4.539, 8.793, 9.357], [2.542, 6.774, 13.743], [9.462, 2.334, 13.241], [10.271, 7.116, 8.12], [10.006, 3.238, 6.589], [1.079, 6.963, 10.357], [3.097, 5.331, 10.8], [5.298, 10.439, 5.906], [5.664, 5.245, 10.282], [8.419, 3.038, 10.682], [10.113, 4.796, 7.035], [2.876, 5.554, 6.74], [8.895, 7.682, 8.778], [7.315, 2.301, 9.693], [8.176, 4.531, 11.333], [5.077, 9.634, 10.613], [8.072, 8.071, 13.178], [0.177, 6.029, 14.974], [8.03, 8.326, 7.573], [2.92, 9.64, 15.321], [1.516, 6.285, 6.156], [8.828, 9.017, 14.224], [1.359, 5.648, 13.86], [4.183, 9.732, 8.072], [4.498, 3.2, 11.771], [0.881, 2.665, 5.94], [4.234, 6.1, 6.017], [9.463, 8.796, 9.812], [4.414, 8.398, 12.927], [7.779, 6.508, 13.603], [2.541, 6.486, 9.809], [3.01, 3.944, 6.547], [10.464, 6.344, 6.696], [6.355, 4.455, 5.332], [4.367, 0.51, 7.11], [9.309, 3.908, 13.74], [0.58, 0.991, 10.097], [6.34, 6.251, 9.197], [2.219, 2.569, 6.859], [7.271, 3.165, 5.747], [0.337, 2.275, 9.154], [5.683, 7.713, 9.062], [9.401, 7.14, 5.69], [5.075, 1.674, 8.012], [9.408, 7.783, 17.973], [9.295, 10.447, 23.002], [0.512, 4.978, 19.651], [7.516, 2.361, 19.781], [5.794, 8.983, 21.608], [9.4, 6.243, 19.306], [2.294, 1.206, 21.422], [2.295, 3.732, 21.61], [7.545, 1.24, 23.377], [2.26, 2.669, 15.405], [7.73, 4.747, 16.128], [2.286, 4.48, 18.004], [7.544, 7.865, 21.898], [4.043, 6.491, 23.369], [4.062, 10.341, 19.63], [2.233, 0.983, 19.237], [2.295, 10.448, 23.003], [4.046, 9.299, 23.429], [9.293, 1.201, 21.418], [7.465, 3.61, 17.964], [3.843, 3.283, 16.366], [9.807, 5.086, 17.598], [7.603, 10.324, 19.443], [0.358, 3.429, 16.066], [9.606, 10.32, 15.415], [4.045, 1.241, 23.373], [2.295, 8.982, 21.611], [9.246, 7.577, 12.096], [5.795, 6.458, 21.416], [2.298, 6.025, 19.355], [4.044, 2.616, 21.902], [9.294, 3.726, 21.613], [5.795, 5.2, 22.998], [7.542, 4.051, 23.428], [4.043, 7.867, 21.9], [9.215, 1.048, 19.256], [7.544, 9.299, 23.425], [4.044, 8.861, 18.225], [3.928, 2.365, 19.542], [0.546, 4.048, 23.428], [7.465, 7.604, 19.694], [5.796, 10.45, 23.002], [9.296, 8.978, 21.61], [0.542, 6.489, 23.378], [5.812, 0.923, 19.282], [4.986, 6.738, 15.014], [9.298, 6.45, 21.417], [0.738, 8.701, 18.099], [2.289, 6.455, 21.419], [4.045, 4.05, 23.428], [0.633, 7.526, 19.792], [7.49, 8.778, 17.978], [0.544, 7.861, 21.903], [2.366, 7.434, 17.889], [5.782, 6.177, 19.348], [4.115, 5.035, 19.553], [0.545, 9.298, 23.429], [7.544, 6.492, 23.369], [1.174, 0.599, 15.207], [2.294, 5.199, 23.001], [7.543, 2.614, 21.903], [5.869, 2.381, 17.857], [1.79, 2.065, 17.58], [0.545, 2.613, 21.902], [5.794, 3.733, 21.607], [7.634, 5.098, 19.303], [4.122, 7.594, 19.803], [0.367, 10.31, 19.298], [5.797, 1.207, 21.421], [9.295, 5.198, 23.002], [0.542, 1.238, 23.373], [6.284, 2.57, 14.541], [9.074, 1.468, 14.522], [4.196, 3.656, 18.066], [3.406, 1.954, 13.966], [0.619, 3.559, 18.17], [2.035, 4.249, 14.213], [2.384, 9.967, 17.886], [7.471, 7.622, 16.188], [5.695, 4.904, 17.625], [6.878, 8.937, 12.49], [0.437, 1.85, 12.686], [8.914, 10.263, 17.237], [6.366, 6.286, 16.144], [9.063, 5.469, 12.623], [5.641, 7.399, 17.733], [0.861, 9.764, 11.936], [1.765, 9.928, 15.471], [0.125, 8.306, 11.1], [0.552, 2.352, 19.742], [9.212, 2.536, 17.877], [0.79, 9.083, 15.929], [6.505, 0.357, 15.207], [6.38, 1.463, 14.867], [9.663, 4.75, 15.787], [5.118, 0.586, 12.614]]}, "run_times": ["melt and quench of 2 cells with the learned potential PET-MAD, 64 runs (168 atoms): 2,254 to 6,858 s each on 4 vCPUs (AMD EPYC, Intel Xeon).", "r²SCAN relaxation, 124 runs (168 atoms): 97 to 1,110 s each on 16 vCPUs (AMD EPYC, Intel Xeon).", "HSE06 single point, 4 runs (168 atoms): 434 to 783 s each on 16 vCPUs (AMD EPYC, Intel Xeon)."]}